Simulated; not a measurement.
{"formula": "Gd2CuO4", "space_group": "I4/mmm", "property": "electronic permittivity and Born charges", "method": {"name": "HSE06 perturbation theory, with the ions held, on the structure from r²SCAN", "program": "dft", "known_error": "In our tests of HSE06 on 15 magnetic insulators, beside four in which it gave no value or didn't finish, the electronic permittivity was typically 6% from the measured one, and no crystal's mean error was much over 10%, except in two compounds of Eu, whose values were 20 and 51% too high."}, "notes": ["HSE06, or a U, can also open a gap in a crystal that is really a metal, and an insulator's response then doesn't apply to it.", "The remaining notes are on the crystal's structure and ground state.", "A real form can lie above another if it is made at high pressure or temperature. DFT can also misrank two forms, as r²SCAN puts rutile above anatase, and hcp Co above bcc.", "Without a U, r²SCAN can turn an insulating oxide or halide with moments into a metal.", "r²SCAN can choose the wrong magnetic order in a metal."], "caution": "Some of these results are doubtful; see the notes after them.", "structure": {"cell": {"a": 3.878, "c": 11.874}, "sites": [["Gd", "4e", 0, 0, 0.3499], ["Cu", "2a", 0, 0, 0], ["O", "4c", 0, 0.5, 0], ["O", "4d", 0, 0.5, 0.25]], "relaxed_in": "r²SCAN", "starting_structure": "a calculated one from the Materials Project"}, "values": {"electronic_permittivity": null, "refractive_index": null, "principal_refractive_indices": null, "birefringence": null, "reflectance_below_the_gap": null, "electronic_polarisability_Å3_per_formula_unit": null, "electronic_permittivity_tensor": null, "born_charges_e": null}, "ground_state": {"method": "r²SCAN", "program": "dft", "energy_above_hull_meV_per_atom": 9, "magnetic_order": "antiferromagnetic"}, "notes_on_the_results": {"notes": ["No permittivity is given. The response's own run in HSE06 ended with no gap, or almost none. It had only one start, so its state needn't be the lowest.", "The crystal has no gap in r²SCAN, and a separate run found one of 0.39 eV in HSE06. That gap is from a start with the d or f orbitals filled another way, which ends 39 meV per atom below the usual start, with no atom moved. A run from such a start needn't keep the magnetic order.", "The remaining notes are on the crystal's structure and ground state.", "Another structure of this formula, one from the Materials Project in space group Cmce, lies 9 meV per atom below the crystal."]}, "run_times": {"this_property": ["HSE06 single point (7 atoms, 100 k-points, spin-polarised): 66 s on 16 vCPUs (AMD EPYC)."]}}